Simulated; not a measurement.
{"formula": "Mg6NiMnO8", "space_group": "P4/mmm", "property": "lattice thermal conductivity", "of": {"temperature_K": 600}, "method": {"name": "the phonons' Boltzmann equation with three-phonon, four-phonon and isotope scattering but none by spins, and wave-like tunnelling between branches, on forces from r²SCAN+U", "program": "The DFT code, phono3py 4.13 and FourPhonon 1.3, with our own scripts for the force constants", "known_error": "In our test of r²SCAN near 300 K on 44 crystals that are bonded in three dimensions, it lay typically 13% above single crystals' measured values and 50% above polycrystals', and one in ten was off by a factor of 2. None of those was a metal or a magnet, or held hydrogen."}, "notes": ["The conductivity is a mean over directions, for the perfect lattice as it is at 0 K, whether or not that survives to this temperature.", "The force constants were fitted to the forces in 34 randomly displaced supercells, with Born charges found by perturbation theory with PBEsol+U, on the crystal as relaxed in that, with a U of 3.9 eV on Mn and 6.2 eV on Ni.", "The strongest bonds set the cubic forces' share, which says little of a loosely held atom.", "The carriers' medians are weighted by the heat that each mode carries, and that of the free path needn't be the product of the other two. These medians follow whichever modes still carry the heat, so more scattering can raise them.", "Branches are counted from the lowest at each wavevector.", "The phonons' mesh has 405 wavevectors, and a listed mode's share of the heat is that of all its equivalent wavevectors together. The modes nearest Γ also stand for the longer waves that the mesh misses, so their shares, and those of the lowest frequencies, depend on the mesh.", "Tunnelling between branches is in the conductivity, and is left out of the shares of the heat and of the medians.", "This cell is nearly made up of copies of a smaller one, whose branches it folds together, so tunnelling's share isn't settled. In our test, on structures that a learned potential relaxed and with its forces, practically pure MgO, Si and AlN in cells of 16 to 64 atoms got 11 to 25% less conductivity than in their own cells, and up to 22% of it counted as tunnelling, against under 1%.", "The crystal is taken as perfectly ordered, and any mixing of its elements on one kind of site, as in a solid solution, would usually lower the conductivity, and greatly if their masses differ widely.", "An element's sites are numbered in the order in which the structure lists them.", "The heat capacity and the diffusivity too are the vibrations' alone.", "Wavevectors q are in the reciprocal axes of the conventional cell.", "The remaining notes are on the crystal's structure and ground state.", "In our tests on oxides, the gap in r²SCAN with a U missed measured ones by 0.5 eV on average, and was about as often too wide as too narrow.", "r²SCAN+U can choose the wrong magnetic order, or give one to a crystal that really has none."], "caution": "The crystal's structure or ground state is in some doubt; see the notes after the results.", "values": {"conductivity_W_per_m_K": 12, "conductivity_by_axis_W_per_m_K": {"a": 13, "b": 13, "c": 10}, "isotopically_pure_conductivity_W_per_m_K": 12, "conductivity_in_100_nm_grains_W_per_m_K": 7.1, "conductivity_by_axis_within_one_100_nm_grain_W_per_m_K": {"a": 8.0, "b": 8.0, "c": 5.1}, "frequency_below_which_heat_is_carried_in_100_nm_grains_cm-1": {"50%": 153, "90%": 347}, "percent_of_heat_by_the_lowest_three_branches_in_100_nm_grains": 52, "lattice_thermal_diffusivity_mm2_per_s": 3.0, "isochoric_heat_capacity_MJ_per_m3_K": 4.05, "heat_carriers": {"median_free_path_nm": 64, "median_speed_km_per_s": 5.1, "median_lifetime_ps": 14, "percent_of_heat_capacity_that_carries_half_the_heat": 0.29}, "frequency_below_which_heat_is_carried_cm-1": {"50%": 90, "90%": 301}, "percent_of_heat_by_frequency_cm-1": {"0 to 50": 32, "50 to 100": 23, "100 to 150": 17, "150 to 200": 7, "200 to 250": 6, "250 to 300": 6, "300 to 350": 5, "350 to 400": 2, "over 400": 4}, "percent_of_heat_by_branch": {"1": 23, "2": 40, "3": 9, "4": 3, "5": 3, "6": 1, "7 to 48": 20}, "modes_that_carry_the_most_heat": [{"branch": 1, "at": "q = (1/9, 0, 0)", "equivalent_wavevectors": 4, "frequency_cm-1": 48, "speed_km_per_s": 5.3, "lifetime_ps": 79, "percent_of_heat": 10.4}, {"branch": 2, "at": "q = (1/9, 0, 0)", "equivalent_wavevectors": 4, "frequency_cm-1": 48, "speed_km_per_s": 5.4, "lifetime_ps": 73, "percent_of_heat": 10.1}, {"branch": 2, "at": "q = (1/9, 0, 1/5)", "equivalent_wavevectors": 8, "frequency_cm-1": 65, "speed_km_per_s": 5.3, "lifetime_ps": 40, "percent_of_heat": 8.7}, {"branch": 2, "at": "q = (0, 0, 1/5)", "equivalent_wavevectors": 2, "frequency_cm-1": 44, "speed_km_per_s": 5.4, "lifetime_ps": 92, "percent_of_heat": 5.5}, {"branch": 1, "at": "q = (0, 0, 1/5)", "equivalent_wavevectors": 2, "frequency_cm-1": 44, "speed_km_per_s": 5.4, "lifetime_ps": 92, "percent_of_heat": 5.5}, {"branch": 2, "at": "q = (1/9, 1/9, 0)", "equivalent_wavevectors": 4, "frequency_cm-1": 69, "speed_km_per_s": 5.5, "lifetime_ps": 29, "percent_of_heat": 3.4}, {"branch": 3, "at": "q = (1/9, 0, 1/5)", "equivalent_wavevectors": 8, "frequency_cm-1": 102, "speed_km_per_s": 8.2, "lifetime_ps": 4.6, "percent_of_heat": 2.4}, {"branch": 2, "at": "q = (1/9, 0, 2/5)", "equivalent_wavevectors": 8, "frequency_cm-1": 96, "speed_km_per_s": 4.6, "lifetime_ps": 14, "percent_of_heat": 1.8}], "heat_capacity_weighted_anharmonic_linewidth_percent_of_frequency": 3.0, "cubic_forces_at_classical_thermal_displacements_percent_of_harmonic": 19, "four_phonon_percent_of_heat_carrying_phonons_scattering": 11, "tunnelling_percent_of_conductivity": null}, "structure": {"cell": {"a": 4.243, "c": 8.473}, "sites": [["Mg", "1a", 0, 0, 0], ["Mg", "1c", 0.5, 0.5, 0], ["Mg", "4i", 0, 0.5, 0.249], ["Ni", "1b", 0, 0, 0.5], ["Mn", "1d", 0.5, 0.5, 0.5], ["O", "2e", 0, 0.5, 0.5], ["O", "2f", 0, 0.5, 0], ["O", "2g", 0, 0, 0.2501], ["O", "2h", 0.5, 0.5, 0.2419]], "relaxed_in": "r²SCAN+U (U = 2.4 eV on Ni and 1.7 eV on Mn)", "starting_structure": "a calculated one from the Materials Project"}, "ground_state": {"method": "r²SCAN+U", "program": "dft", "energy_above_hull_meV_per_atom": 20, "magnetic_order": "antiferromagnetic"}, "notes_on_the_results": {"notes": ["The forces are those of the antiferromagnetic state that was calculated, at 0 K. Its spins then have less symmetry than the crystal, so the fit averages the force constants over their domains, and misses the harmonic forces by 1.0%. Heat that the spins carry is left out, and so is their scattering of phonons. That scattering would lower the lattice's part, above all where the spins are disordered. In our test at 300 K, MnF₂, MnO and MnTe, and NiO and Fe₂O₃ with a U, came out at 0.7 to 1.4 times their measured conductivities, but Cr₂O₃ at 3.4 times.", "The conductivity would be 14% higher without four-phonon scattering, and unchanged in the relaxation-time approximation.", "Our own correction for the longest sound waves, which phono3py's mesh samples poorly, gives 19% of the conductivity.", "The grains' walls are taken to scatter every phonon. The conductivity in grains includes 1.0 W/(m K) of tunnelling, which was calculated again with the walls' scattering added to the modes' widths. The values by axis within one grain include tunnelling.", "Tunnelling isn't calculated again for the mean values without four-phonon scattering and with one isotope of each element, but is held at 1.0 W/(m K).", "By the fitted force constants, the lowest optical mode at Γ is 167 cm⁻¹, moving the atoms mostly perpendicular to c, with 33% of its kinetic energy on Mn, 27% on Mg (10% on Mg1), 21% on Ni and 19% on O; and the lowest mode of the waves that double the cell, at Z, is 99 cm⁻¹, moving the atoms mostly perpendicular to c, with 32% of its kinetic energy on Mn, 31% on Ni, 23% on O (14% on O1) and 15% on Mg (15% on Mg3). A mode can be low because its atoms are heavy, so these shares needn't show which atom is held most loosely.", "A separate calculation of its harmonic spectrum, by frozen waves, found no imaginary mode at its own wavevectors.", "The remaining notes are on the crystal's structure and ground state.", "Another structure of this formula, one from the Materials Project in space group P4/mmm too but with its atoms arranged differently, lies 6 meV per atom below the crystal.", "The lowest calculated mixture of competing phases rests on the fitted energy of Ni, with which that metal's compounds are usually off by 0.1 eV for each of its atoms, and seldom by over 0.3. Alloys and other metal-rich compounds of Ni are left out in r²SCAN+U, and one of them might lower the mixture."]}, "run_times": {"this_property": ["Drawing of randomly displaced supercells: 3 s on 4 vCPUs (AMD EPYC).", "r²SCAN+U single point, 38 runs (spin-polarised): from 16 s (96 atoms, 4 k-points) to 78 s (160 atoms, 6 k-points) on 16 vCPUs, summing to 23 min.", "PBEsol+U single point (32 atoms, 36 k-points, spin-polarised): 16 s on 4 vCPUs (AMD EPYC).", "PBEsol+U single point (32 atoms, 108 k-points, spin-polarised): 14 s on 16 vCPUs (AMD EPYC).", "PBEsol+U relaxation (32 atoms, 36 k-points, spin-polarised, 6 steps): 13 s on 16 vCPUs (AMD EPYC).", "PBEsol+U single point with band energies, 2 runs (32 atoms, 108 k-points, spin-polarised): 21 s (bands at 41 k-points) and 26 s (bands at 72 k-points) on 16 vCPUs (AMD EPYC).", "PBEsol+U DFPT permittivity and Born charges with their ground state (32 atoms, 72 k-points, further k-points of its own for the field's response, spin-polarised): 52 s on 16 vCPUs (AMD EPYC).", "phono3py and FourPhonon, phonon Boltzmann transport with three-phonon scattering and randomly sampled four-phonon processes, after a fit of force constants to given forces (16 atoms, 405 three-phonon q-points): 3.5 min on 16 vCPUs (AMD EPYC).", "Together these used 7.7 vCPU-hours."]}}